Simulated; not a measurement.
{"formula": "Li8N2Se", "space_group": "I4_1md", "property": "relaxed structure and formation energy", "method": {"name": "r²SCAN", "program": "dft", "known_error": "On compounds other than oxides and halides in our tests, it missed measured formation enthalpies by 0.06 eV per atom and volumes by 1.6% on average. Its competing phases and elements may have used one too. Put on one zero, their energies agreed within 0.13 meV per atom in nine of ten, but about one magnetic run in fifty ended in another state."}, "notes": ["A learned potential took the relaxation's first steps, and DFT finished it. No distortion of lower symmetry was looked for, except any that an order of spins or orbitals brings, so the crystal may be unstable against one.", "The hull is built from a list of measured and predicted phases of these elements, in the same method. Most of those were relaxed by a learned potential and then loosely by DFT, which in a few left the potential's cell as it was.", "A label such as Li1 counts that element's sites, in the structure's order.", "The formation energy is relative to bcc Li, N₂ molecules and trigonal Se.", "Our list of phases has no other structure of this formula, so none was compared.", "The gap in r²SCAN is typically 20 to 30% too narrow, by our tests."], "structure": {"cell": {"a": 7.02, "c": 9.897}, "sites": [["Li", "4a", 0, 0, 0], ["Li", "4a", 0, 0, 0.4229], ["Li", "8b", 0, 0.1533, 0.1935], ["Li", "16c", 0.1881, 0.2353, 0.5584], ["N", "8b", 0, 0.2685, 0.3841], ["Se", "4a", 0, 0, 0.7349]], "relaxed_in": "r²SCAN", "before_relaxation": {"source": "a calculated one from the Materials Project", "space_group": "I4_1md", "cell": {"a": 7.02, "c": 9.884}, "sites": [["Li", "4a", 0, 0, 0], ["Li", "4a", 0, 0, 0.4223], ["Li", "8b", 0, 0.1541, 0.1929], ["Li", "16c", 0.1891, 0.2345, 0.5584], ["N", "8b", 0, 0.269, 0.3837], ["Se", "4a", 0, 0, 0.735]]}}, "values": {"formation_energy_eV_per_atom": -0.717, "energy_above_hull_meV_per_atom": 0, "cohesive_energy_eV_per_atom": 2.96, "band_gap_eV": 2.55, "gap_is_direct": true, "least_direct_gap_eV": 2.55, "density_g_per_cm3": 2.21, "volume_Å3_per_atom": 11.09, "magnetic_order": "none", "dimensions_of_bonding": 3, "is_polar": true, "nearest_neighbours_Å": {"Li–N": 1.92, "Li–Se": 2.62}, "neighbours": {"Li1": "2 N at 2.10 Å, 4 Li (2 at 2.20 and 2 at 2.50 Å) and 1 Se at 2.62 Å", "Li2": "2 N at 1.92 Å (157° apart)", "Li3": "3 N (2 at 2.04 and 1 at 2.05 Å) [LiN₃, with angles of 106 and 118°]", "Li4": "2 N at 2.08 and 2.18 Å, 7 Li (1 at 2.19 and 6 at 2.50 to 2.68 Å) and 2 Se at 2.74 and 2.84 Å [LiN₂Se₂ tetrahedron, angles 101 to 116°]", "N": "9 Li at 1.92 to 2.18 Å", "Se": "9 Li (1 at 2.62, 4 at 2.74 and 4 at 2.84 Å)"}, "shortest_distances_of_other_pairs_Å": {"Li–Li": 2.15}, "lowest_mixture_of_other_formulas": [{"formula": "Li3N", "space_group": "P6/mmm", "share_of_atoms": 0.727, "formation_energy_eV_per_atom": -0.446, "structure_is_from": "the Materials Project"}, {"formula": "Li2Se", "space_group": "Fm-3m", "share_of_atoms": 0.273, "formation_energy_eV_per_atom": -1.429, "structure_is_from": "the Materials Project"}], "energy_above_that_mixture_meV_per_atom": -3}, "notes_on_the_results": {"notes": ["Through its 2 to 3 N and 0 to 2 Se, each Li shares edges with 0 to 5 Li, and corners with 16 to 22 Li (Li–N/Se–Li 74 to 155°).", "The relaxed crystal is itself among the listed phases, one from the Materials Project, and the Materials Project or the COD lists a sample in its space group.", "No moments survive from a start with parallel spins.", "The band gap is direct, at Γ."]}, "run_times": {"relaxation_and_ground_state": ["r²SCAN single point, 2 runs (22 atoms): 13 s (192 k-points) and 21 s (75 k-points, spin-polarised) on 4 vCPUs (AMD EPYC).", "r²SCAN relaxation (22 atoms, 75 k-points, 5 steps): 6 s on 16 vCPUs (AMD EPYC).", "r²SCAN single point with band energies (22 atoms, 75 k-points, bands at 34 k-points): 8 s on 16 vCPUs (AMD EPYC).", "r²SCAN single point with band energies (22 atoms, 75 k-points, bands at 21 k-points): 12 s on 4 vCPUs (AMD EPYC).", "Together these used 6.8 vCPU-minutes."]}}